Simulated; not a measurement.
{"formula": "SrPt2Al", "space_group": "Pnma", "property": "orbital make-up of the electronic states", "method": {"name": "r²SCAN, with Löwdin's projections of the states", "program": "our DFT code", "known_error": "In our tests on 61 crystals, our DFT code and VASP agreed within 0.05 eV on a centre and 1 point on a share nine times in ten, but another choice of orbitals often changes a share by 10 to 60% of itself, and typically moves a centre by 0.1 eV, or by 0.3 for an early metal's d and 0.7 for a metal's p."}, "notes": ["Our DFT code projects the states on free atoms' orbitals, made orthogonal by Löwdin's method, and our own script averages over energy, so counts and shares are approximate.", "A shell's centre is the mean energy of the middle 80% of its filled states, over all its element's atoms, and its marks are the means around their 10% and 90% points. Its count includes its share of the bonds, so a formally empty shell has one too.", "Energies are from the Fermi level, and states are counted down to −12 eV, or −17 for Al 3p. A shell may have gaps between its marks, so its centre is a mean and needn't be a level. Weight in a distant band can pull a mark far out, and the centre too.", "Densities of states are of both spins, and are converged to about 5%, except beside narrow peaks and in dips. Those at the Fermi level are averaged over about 0.1 eV, so beside a steep edge they take in its tail.", "The rest of the states lies in shells that aren't named, such as most elements' outer s, or in no orbital, as between the atoms. Most metals' empty p shells aren't projected on, so their neighbours' counts and shares take in part of that weight.", "The empty d shell of Sr is projected on for the shares, and not for the counts.", "The d shell of Sr is wide enough to take in part of the neighbours' states, so its weight at the Fermi level can be too high.", "These states are calculated without spin–orbit coupling, which would split Pt 5d."], "structure": {"cell": {"a": 7.505, "b": 4.288, "c": 10.552}, "sites": [["Sr", "4c", 0.1398, 0.25, 0.1296], ["Pt", "4c", 0.1607, 0.25, 0.8058], ["Pt", "4c", 0.193, 0.25, 0.4276], ["Al", "4c", 0.4847, 0.25, 0.8929]], "relaxed_in": "r²SCAN", "starting_structure": "a calculated one from the Alexandria database"}, "values": {"filled_shells": {"Pt 5d": {"electrons_per_atom": 9.3, "centre_eV": -3.08, "lower_mark_eV": -4.7, "upper_mark_eV": -1.6}, "Al 3p": {"electrons_per_atom": 2.1, "centre_eV": -3.59, "lower_mark_eV": -6.2, "upper_mark_eV": -0.7}}, "states_at_the_fermi_level_per_eV_per_atom": 0.31, "mean_states_per_eV_per_atom_in_ranges_from_the_fermi_level": {"−1.5 to 0 eV": 0.42, "−0.3 to 0 eV": 0.34, "0 to 0.3 eV": 0.3, "0 to 1.5 eV": 0.39}, "shares_at_the_fermi_level_percent": {"Pt 5d": 27, "Al 3p": 27, "Sr 4d": 16, "the rest": 30}, "states_at_the_fermi_level_per_eV_per_atom_of_its_element": {"Sr 4d": 0.2, "Pt 5d": 0.17, "Al 3p": 0.33}}, "ground_state": {"method": "r²SCAN", "program": "our DFT code", "energy_above_hull_meV_per_atom": 41, "magnetic_order": "none"}, "notes_on_the_results": {"notes": ["Within 1.5 eV of the Fermi level the density of states, per eV and atom and averaged over about 0.1 eV, is highest (0.75) at the lower end of that range. Within 1.5 eV of the Fermi level it is lowest (0.21) at −0.80 eV.", "The remaining notes are on the crystal's structure and ground state.", "Another structure of this formula, one built by analogy with a form of SrPdPt₂, in space group R-3m, lies 35 meV per atom below the crystal."]}, "run_times": {"this_property": ["Our DFT code, r²SCAN single point with density of states, 2 runs (16 atoms, 160 k-points, 945-point k-mesh for the density of states): 57 to 66 s each on 16 vCPUs (Intel Xeon).", "Of these, the runs added for the analysis of the shells (methods run: r²SCAN) used 15 vCPU-minutes.", "Of these, the runs added for the analysis of the Fermi level (methods run: r²SCAN) used 18 vCPU-minutes.", "A calculation may also rest on runs that weren't added for it."]}}